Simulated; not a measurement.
{"formula": "NaI", "space_group": "Fm-3m", "property": "relaxed structure and ground state", "method": {"name": "BLYP", "program": "dft", "in_general": "The crystal is relaxed with density functional theory in a plane-wave PAW code, using BLYP, a GGA functional, with spin. DFT starts from a learned potential's guess (PET-MAD or PET-OMat) where that lies near the starting structure, and from the starting structure too where the guess goes far. A few collinear magnetic orders are tried wherever a moment survives, and the relaxation keeps the starting symmetry unless such an order lowers it. All this is at 0 K, for perfectly ordered crystals, without zero-point energy, spin–orbit coupling, a Hubbard U or long-range dispersion forces.", "caveats": ["Spin–orbit coupling, which is left out, may narrow this gap. In our tests on 207 iodides, pooled over methods from PBE and r²SCAN to hybrids and G₀W₀, it took 0.2 eV off the gap in the median, and up to 0.5."]}, "values": {"volume_Å3_per_atom": 36.98, "density_g_per_cm3": 3.37, "formation_energy_eV_per_atom": -1.357, "band_gap_eV": 3.49, "least_direct_gap_eV": 3.49, "magnetic_order": "none"}, "structure": {"cell": {"a": 6.663}, "sites": [["Na", "4a", 0, 0, 0], ["I", "4b", 0.5, 0.5, 0.5]], "relaxed_in": "BLYP", "starting_structure": "a measured one from the Crystallography Open Database", "before_relaxation": {"space_group": "Fm-3m", "cell": {"a": 6.473}, "sites": [["Na", "4a", 0, 0, 0], ["I", "4b", 0.5, 0.5, 0.5]]}}, "measured": ["Measured at an unlisted temperature: a = 6.473 Å (Wyckoff, Crystal Structures, volume 1, 1963; COD 9008681). The relaxed volume is 9.1% larger."], "notes_on_the_results": {"notes": ["Relaxed NaI: space group Fm-3m, 2 atoms in the primitive cell, 36.98 Å³ per atom, 3.37 g/cm³", "Neighbours: Na has 6 I at 3.33 Å [NaI₆ octahedron]. I has 6 Na at 3.33 Å.", "Formation energy: −1.357 eV per atom, from bcc Na (space group Im-3m) and solid I₂ (space group Cmce).", "Magnetism: no moments survive from a start with parallel spins.", "Band gap (BLYP): 3.49 eV, direct, at Γ. Spin–orbit coupling, which is left out, may narrow this gap. In our tests on 207 iodides, pooled over methods from PBE and r²SCAN to hybrids and G₀W₀, it took 0.2 eV off the gap in the median, and up to 0.5."]}, "run_times": {"this_calculation": ["BLYP single point (2 atoms, 5×5×5 k-mesh, spin-polarised): 1 s on 4 vCPUs (Intel Xeon).", "BLYP relaxation, 3 runs (2 atoms): from 3 s (5×5×5 k-mesh, 5 steps) to 12 s (5×5×5 k-mesh, 4 steps) on 4 vCPUs (Intel Xeon), summing to 18 s.", "BLYP single point with band energies, 2 runs (2 atoms, 5×5×5 k-mesh): 1 s (bands at 47 k-points) and 1 s (bands at 2 k-points) on 4 vCPUs (Intel Xeon).", "Together these used 84 vCPU-seconds."]}}